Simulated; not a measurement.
{"formula": "La4Bi3", "space_group": "I-43d", "property": "surface energy and work function", "of": {"face": "(1 1 0)", "terminations": ["Bi, with La at 0.76 Å beneath it as cut", "La, with Bi at 0.12 Å beneath it as cut"]}, "method": {"name": "r²SCAN+rVV10 on a slab", "program": "dft", "known_error": "In our r²SCAN tests on four faces of Fe and Ni, work functions were 0.25 to 1.0 eV too low, and Fe's mean surface energy matched measurement; other magnets' are untested."}, "notes": ["Those differ slightly, which adds to the error of any difference between the runs, and can by itself fail a check.", "The slab was started in the crystal's magnetic order, and no other was tried at the face.", "The surface stress is rough: in our test on one face of a metal, it went from 0.8 to 1.9 N/m with the mesh and the thickness.", "The cut breaks 17.5 La–Bi (3.28 to 3.55 Å) and 5.8 La–La (3.80 Å) bonds per nm², for the two new faces together.", "The slab's two sides differ, so its energy and stress are their means, and any pair of numbers is in the order of the terminations.", "The slab is bare and stoichiometric. A learned potential (PET-OMat) chose its cut and starting positions, from which r²SCAN+rVV10 relaxed it, with its middle held. A reconstruction may have been missed, and no other thickness was tried.", "The values leave out spin–orbit coupling."], "caution": "Some of these results are doubtful; see the notes after them.", "structure": {"cell": {"a": 9.86}, "sites": [["La", "16c", 0.0707, 0.0707, 0.0707], ["Bi", "12a", 0.375, 0, 0.25]], "relaxed_in": "r²SCAN+rVV10", "starting_structure": "a calculated one from the Materials Project", "slab": {"atoms": 28, "thickness_A": 13.9, "surface_cell": {"a": 8.54, "b": 8.54, "gamma": 109.5}}}, "values": {"mean_surface_energy_J_per_m2": 0.95, "work_function_eV": [3.57, 2.98], "mean_tensile_surface_stress_averaged_over_directions_N_per_m": 0.4, "outer_atoms_move_out_from_slab_middle_A": [{"Bi": -0.2}, {"La": -0.14}]}, "ground_state": {"method": "r²SCAN+rVV10", "program": "dft", "energy_above_hull_meV_per_atom": 16, "magnetic_order": "ferromagnetic"}, "notes_on_the_results": {"notes": ["Another cut of this face gives 1.05 J/m².", "Another cut of this face, which the learned potential puts about as low or lower, wasn't calculated to the end or failed a check.", "The remaining notes are on the crystal's structure and ground state.", "DFT often gives a metal weak moments that the real one lacks, so this one's may not be real."]}, "run_times": {"this_property": ["The learned potential PET-OMat, first guess at the structure, which DFT may not use (14 atoms): 7 s on 4 vCPUs (Intel Xeon).", "The learned potential PET-OMat, screening and relaxations of candidate slabs, 3 runs (at most 96 atoms): from 64 s (1 face) to 1.7 min (8 faces) on 16 vCPUs, summing to 4.2 min.", "r²SCAN+rVV10 relaxation in a fixed cell, 4 runs (spin-polarised, cell with vacuum): from 5.2 min (28 atoms, 25 k-points, 6 steps) to 12 min (42 atoms, 15 k-points, 5 steps) on 16 vCPUs (AMD EPYC), summing to 33 min.", "r²SCAN+rVV10 relaxation in a fixed cell (56 atoms, 15 k-points, spin-polarised, cell with vacuum, 5 steps): 23 min on 32 vCPUs (AMD EPYC).", "r²SCAN+rVV10 relaxation in a fixed cell (42 atoms, 16 k-points, spin-polarised, cell with vacuum, 7 steps): 16 s on one H100 GPU.", "r²SCAN+rVV10 single point, 4 runs (spin-polarised): from 8.9 min (14 atoms, 476 k-points) to 72 min (28 atoms, 49 k-points, cell with vacuum) on 16 vCPUs (AMD EPYC), summing to 3.1 h.", "r²SCAN+rVV10 single point (28 atoms, 238 k-points, spin-polarised): 26 min on 32 vCPUs (AMD EPYC).", "r²SCAN+rVV10 single point, 5 runs (spin-polarised): from 10 s (14 atoms, 504 k-points) to 41 s (84 atoms, 18 k-points, cell with vacuum) on one H100 GPU, summing to 99 s.", "r²SCAN+rVV10 single point, 2 runs (spin-polarised, cell with vacuum): 6.4 min (42 atoms, 36 k-points) and 19 min (84 atoms, 14 k-points) on 32 vCPUs (AMD EPYC).", "r²SCAN+rVV10 single point (14 atoms, 490 k-points, spin-polarised): 6.8 min on 16 vCPUs (AMD EPYC).", "r²SCAN+rVV10 relaxation in a fixed cell, 2 runs (84 atoms, spin-polarised, cell with vacuum, 4 steps): 5.0 h (8 k-points) and 8.1 h (10 k-points) on 32 vCPUs.", "r²SCAN+rVV10 single point (28 atoms, 238 k-points, spin-polarised): 5.0 min on 32 vCPUs (AMD EPYC).", "r²SCAN+rVV10 single point, with its SCF unconverged (56 atoms, 28 k-points, spin-polarised, cell with vacuum): 4.0 h on 32 vCPUs (AMD EPYC).", "r²SCAN+rVV10 single point, out of memory (56 atoms, 28 k-points, spin-polarised, cell with vacuum): 7 s on 32 vCPUs (AMD EPYC).", "r²SCAN+rVV10 single point, unfinished (56 atoms, 28 k-points, spin-polarised, cell with vacuum): 5.0 h on 32 vCPUs (AMD EPYC).", "Together these used 809 vCPU-hours and 1.9 min of an H100.", "These runs were for 8 cuts of its faces together."]}}